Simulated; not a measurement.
{"formula": "K2OsBr6", "space_group": "I4/mmm", "property": "altermagnetism and spin splitting", "method": {"name": "r²SCAN+rVV10", "program": "dft", "known_error": "Its classing of a given order agreed with a second analysis for all 137 antiferromagnets in our tests, so it is as sure as the calculated order and structure."}, "notes": ["These values belong to the calculated collinear order, which may well not be the real one, and another order would have others.", "In the calculated order, spins are opposed in all of the Os–Os pairs at 7.14 Å and in none at 7.47 Å. The real crystal's pattern can be another.", "The values leave out spin–orbit coupling.", "The remaining notes are on the crystal's structure and ground state.", "The ground state's two gaps alone don't show whether spin–orbit coupling has inverted the bands.", "Without a U, the gap in r²SCAN+rVV10 of a compound with moments on an open d shell can be several times too narrow.", "With spin–orbit coupling a gap in r²SCAN+rVV10 is usually too narrow, unless the bands are inverted, so it needn't be nearer the real one than the gap without.", "The magnetic orders were compared without spin–orbit coupling, which is strong on Os, and can change which is lowest.", "r²SCAN+rVV10 can choose the wrong magnetic order, or give one to a crystal that really has none."], "caution": "The crystal's structure or ground state is in some doubt; see the notes after the results.", "values": {"is_altermagnet": false, "largest_spin_moment_within_a_sphere_μB": 1.23}, "structure": {"cell": {"a": 7.466, "c": 9.604}, "sites": [["K", "4d", 0, 0.5, 0.25], ["Os", "2a", 0, 0, 0], ["Br", "4e", 0, 0, 0.2553], ["Br", "8h", 0.2373, 0.2373, 0]], "relaxed_in": "r²SCAN+rVV10", "starting_structure": "a measured one from the Crystallography Open Database"}, "ground_state": {"method": "r²SCAN+rVV10", "program": "dft", "energy_above_hull_meV_per_atom": 5, "magnetic_order": "antiferromagnetic", "kind_of_order_is_decided_in_this_method": false}, "notes_on_the_results": {"notes": ["It isn't an altermagnet, since a translation takes one spin's atoms to the other's, which makes the two spins' bands the same at every k-point. None of the orders that were searched is one.", "The remaining notes are on the crystal's structure and ground state.", "The crystal's relaxation began in space group Fm-3m with 9 atoms in the primitive cell, and didn't keep that symmetry.", "The crystal lies 5 meV per atom above another structure of this formula, one from our own calculations in space group P2_1/c.", "The magnetic order is undecided, since the states that were compared may fill their orbitals differently.", "Against the structure on which the magnetic orders were first compared, the lowest one's relaxation strains the crystal by up to 6.0% and shifts atoms by up to 0.12 Å.", "By the formula's charges, its Os has four 5d electrons, and in an octahedron spin–orbit coupling usually leaves such an ion with no moment (J = 0). So the real crystal may well have no moments on Os, and no order of them. In our tests K₂OsBr₆ and Ba₂YIrO₆ kept their moments even with the coupling, though both are really non-magnetic (Warzanowski et al., doi:10.1103/PhysRevB.108.125120, 2023; and Hammerath et al., arXiv:1707.06027, 2017)."]}}